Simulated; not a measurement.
{"formula": "La4NiRu2", "space_group": "Fdd2", "property": "relaxed structure and formation energy", "method": {"name": "r²SCAN", "program": "dft", "known_error": "On alloys and other crystals with few anions or none in our tests, it missed measured formation enthalpies by 0.05 eV per atom and volumes by 1.5% on average. Its competing phases and elements may have used any of our builds. Put on one zero, their energies agreed within 0.13 meV per atom in nine of ten, but about one magnetic run in fifty ended in another state."}, "notes": ["The hull is built from a list of measured and predicted phases of these elements, in the same method. Most of those were relaxed by a learned potential and then loosely by DFT, which in a few left the potential's cell as it was.", "In our tests the cohesive energies of 22 transition metals missed by 0.4 eV per atom on average, and a compound carries its elements' errors in proportion.", "The states at the Fermi level are averaged over about 0.1 eV.", "A label such as La1 counts that element's sites, in the structure's order.", "The formation energy is relative to double hcp La, ferromagnetic fcc Ni and hcp Ru.", "Our list of phases has no other structure of this formula, so none was compared."], "values": {"formation_energy_eV_per_atom": -0.219, "energy_above_hull_meV_per_atom": 84, "cohesive_energy_eV_per_atom": 4.93, "band_gap_eV": 0.0, "states_at_fermi_level_per_eV_per_atom": 0.67, "unenhanced_sommerfeld_coefficient_mJ_per_K2_per_mol_of_atoms": 1.59, "density_g_per_cm3": 7.58, "volume_Å3_per_atom": 25.57, "magnetic_order": "none", "dimensions_of_bonding": 3, "is_polar": true, "nearest_neighbours_Å": {"La–Ru": 2.55, "La–Ni": 2.86}, "neighbours": {"La1": "4 Ru (1 at 2.57 and 3 at 3.11 to 3.58 Å), 2 Ni at 2.86 and 3.16 Å and 6 La at 3.61 to 3.89 Å", "La2": "4 Ru (1 at 2.55, 2 at 3.04 to 3.23 and 1 at 3.62 Å), 2 Ni at 2.91 and 3.69 Å and 6 La at 3.61 to 3.89 Å", "Ni": "8 La (6 at 2.86 to 3.16 and 2 at 3.69 Å)", "Ru": "8 La (2 at 2.55 to 2.57 and 6 at 3.04 to 3.62 Å, the nearest two 99° apart)"}, "shortest_distances_of_other_pairs_Å": {"Ni–Ru": 3.95}, "lowest_mixture_of_other_formulas": [{"formula": "La2Ru", "space_group": "Pnma", "share_of_atoms": 0.727, "formation_energy_eV_per_atom": -0.319, "structure_is_from": "OQMD"}, {"formula": "La7Ni16", "space_group": "I-42m", "share_of_atoms": 0.143, "formation_energy_eV_per_atom": -0.278, "structure_is_from": "the Materials Project"}, {"formula": "LaNiRu", "space_group": "Imma", "share_of_atoms": 0.13, "formation_energy_eV_per_atom": -0.239, "structure_is_by_analogy": true}], "energy_above_that_mixture_meV_per_atom": 84}, "structure": {"cell": {"a": 12.716, "b": 12.777, "c": 8.812}, "sites": [["La", "16b", 0.0618, 0.1309, 0], ["La", "16b", 0.1205, 0.4209, 0.8463], ["Ni", "8a", 0, 0, 0.7091], ["Ru", "16b", 0.04, 0.1886, 0.2778]], "relaxed_in": "r²SCAN", "before_relaxation": {"source": "a calculated one from the Alexandria database", "space_group": "Cc", "cell": {"a": 8.805, "b": 12.734, "c": 7.691, "beta": 124.12}, "sites": [["La", "4a", 0, 0.0024, 0], ["La", "4a", 0.0416, 0.4437, 0.873], ["La", "4a", 0.1409, 0.2554, 0.27], ["La", "4a", 0.2877, 0.1927, 0.8669], ["Ni", "4a", 0.2488, 0.379, 0.6375], ["Ru", "4a", 0.3113, 0.0718, 0.5112], ["Ru", "4a", 0.407, 0.3282, 0.2113]]}}, "notes_on_the_results": {"notes": ["DFT reaches this structure both by itself and after a learned potential has taken the relaxation's first steps. No distortion of lower symmetry was looked for, except any that an order of spins or orbitals brings, so the crystal may be unstable against one.", "The crystal's relaxation began in space group Cc with 14 atoms in the primitive cell, and ended within 0.03 Å of the higher symmetry of space group Fdd2.", "No lower state came from starting with parallel spins."]}, "run_times": {"relaxation_and_ground_state": ["The learned potential PET-OMat, first guess at the structure, which DFT may not use (14 atoms): 10 s on 4 vCPUs (AMD EPYC).", "r²SCAN single point, 3 runs (14 atoms): from 37 s (96 k-points, light settings) to 71 s (3×3×3 k-mesh, spin-polarised) on 4 vCPUs (Intel Xeon), summing to 2.4 min.", "r²SCAN single point, 2 runs (14 atoms, 96 k-points, spin-polarised, light settings): 25 to 47 s each on 16 vCPUs.", "r²SCAN relaxation, 4 runs (14 atoms): from 56 s (256 k-points, 3 steps) to 1.9 min (105 k-points, 11 steps) on 16 vCPUs, summing to 4.9 min.", "r²SCAN single point with band energies (14 atoms, 5×5×5 k-mesh, bands at 173 k-points): 46 s on 16 vCPUs (AMD EPYC).", "Together these used 2.0 vCPU-hours."]}}